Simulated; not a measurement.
{"material": "NiSi on c-BN(001)", "family": "contacts to nitride semiconductors", "design": {"semiconductor": "c-BN", "face": "(001)", "contact": "NiSi"}, "name": "NiSi on c-BN(001)", "semiconductor": "c-BN", "semiconductor_face": "(001)", "contact": "NiSi", "contact_structure": "MnP type", "contact_space_group": "Pnma", "spin": "none, so any magnetic order is left out", "terminating_element": null, "segregated_element": null, "method": "Periodic cells of alternating semiconductor and contact, each with two interfaces and its own orientation of the contact, which takes the strain. The learned potential PET-MAD chose each cell's endings and arrangement. Our DFT code then relaxed all but the semiconductor's middle in r²SCAN (PAW, 480 eV). A barrier joins r²SCAN's Fermi level to the bulk's HSE06 band edges through the electrostatic potential in that middle, with spin–orbit coupling in the valence edge. It and the interface energy are means of the cell's two interfaces. The interface energy is against the bulk semiconductor and the strained contact, whose strain energy is the learned potential's, at the chemical potentials given, which are in the middle of any range that is left free, and against the pure element for any added atoms. That with no reservoir has each cell at the potentials that favour it least, of those that the two crystals allow. A relaxation has settled once its forces are under 0.12 eV/Å and the next step promises under 0.03 eV, or once they are under 0.35 eV/Å and two steps have gained under 0.03 eV.", "check_against_measurements": {"summary": "This method failed its comparison with measurements on such contacts. Against published electron barriers of 13 contacts on GaN and AlN, it was 1.16 eV off (root mean square), though studies of n-type and p-type layers differ by more than that among themselves. Within one study, the difference between two contacts was 1.00 eV off, which is worse than the 0.42 eV of predicting none. AlGaN₂, BN, most compounds and interface energies are unchecked. That comparison came before the search was made to favour stoichiometric faces, and a rerun of most of its cases was still worse than predicting none. The calculated gaps of GaN and AlN are 3.15 and 5.61 eV, against a measured 3.43 (Liu et al., MRS Proceedings) and 6.02 (Physical Review B 82, 075208, 2010). So these values are this method's, and aren't known to be a real contact's.", "properties": {}}, "notes": ["with one cell, the barrier is that of the arrangement found, and another search could give a different one", "every interface is clean and at 0 K; the search lets the outer 3 to 4 Å of each crystal mix, which for a reactive metal can take up most or all of the contact, as that may be only 11 Å thick", "the search is short and can miss the lowest arrangement, and the barriers have no image lowering or band bending", "the k-mesh is shifted to leave out the zone's centre, so states at a band's very edge aren't sampled; a negative barrier means that the Fermi level lies in the band, and its size is rough", "VASP supplied the band edges' small steps from the k-mesh to the true extrema, and the spin–orbit shift", "in choosing the cells, any more or less N than a stoichiometric face has was priced at whichever end of the semiconductor's range of chemical potentials favours it least"], "electron_barrier_eV": 2.94, "hole_barrier_eV": 2.84, "hse06_band_gap_eV": 5.78, "interface_energy_J_per_m2": 3.69, "interface_energy_with_no_reservoir_J_per_m2": 3.97, "values_are": "means over the cells", "cells_without_a_result": 0, "barrier_standard_error_eV": 0.27, "barrier_standard_error_is": "from the 0.27 eV by which such a contact's cells usually scatter", "chemical_potentials_against_the_elements_eV": {"B": -1.32, "N": -1.32, "Ni": -0.48, "Si": -0.48}, "cells": [{"contact_face": "(001)", "contact_strains_percent": [1.8, 0.1], "area_angstrom2": 52.2, "formula": "B69N70Ni28Si27", "electron_barrier_eV": 2.94, "hole_barrier_eV": 2.84, "interface_energy_J_per_m2": 3.69, "rough_electron_barriers_at_the_semiconductors_upper_and_lower_faces_from_the_field_in_its_middle_eV": [2.7, 3.19], "k_mesh": [6, 4, 1], "largest_force_eV_per_angstrom": 0.248, "relaxation_settled": true, "thickest_mixed_layer_angstrom": 0.7, "contact_atoms": 55, "contact_atoms_over_3.6_angstrom_from_the_semiconductors": 27, "structure_from_the_learned_potential": {"lattice_angstrom": [[5.11, 0.0, 0.0], [0.0, 10.22, 0.0], [0.044, -2.548, 28.569]], "species": ["Ni", "Ni", "Ni", "Ni", "Ni", "Ni", "Si", "Ni", "Si", "Si", "Si", "Si", "Ni", "Ni", "Si", "N", "N", "N", "N", "N", "B", "B", "B", "B", "B", "B", "B", "B", "N", "N", "N", "N", "N", "N", "N", "N", "B", "B", "B", "B", "B", "B", "B", "B", "N", "N", "N", "N", "N", "N", "N", "N", "B", "B", "B", "B", "B", "B", "B", "B", "N", "N", "N", "N", "N", "N", "N", "N", "B", "B", "B", "B", "B", "B", "B", "B", "N", "N", "N", "N", "N", "N", "N", "N", "B", "B", "B", "B", "B", "B", "B", "B", "N", "N", "N", "N", "N", "N", "N", "N", "B", "B", "B", "B", "B", "B", "B", "B", "N", "N", "N", "N", "N", "N", "N", "N", "B", "B", "B", "B", "B", "B", "B", "B", "N", "N", "N", "N", "N", "N", "N", "N", "B", "B", "B", "B", "B", "B", "B", "B", "N", "N", "N", "N", "N", "N", "N", "N", "B", "B", "B", "B", "B", "Si", "Si", "Si", "N", "Ni", "Ni", "Ni", "Ni", "Ni", "Ni", "Ni", "Si", "Si", "Si", "Si", "Si", "Si", "Ni", "Ni", "Ni", "Ni", "Ni", "Ni", "Si", "Si", "Si", "Si", "Si", "Si", "Ni", "Ni", "Ni", "Ni", "Ni", "Ni", "Si", "Si", "Si", "Si", "Si", "Si"], "cartesian_positions_angstrom": [[2.618, 2.994, -11.317], [2.516, 6.498, -11.287], [2.56, 9.617, -11.167], [0.039, 3.081, -10.999], [5.078, 6.311, -10.924], [0.013, 9.726, -10.724], [3.813, 7.912, -10.016], [1.444, 1.325, -9.832], [3.851, 1.453, -9.787], [3.799, 3.903, -9.482], [1.363, 3.707, -9.366], [1.371, 6.531, -9.302], [3.826, 5.883, -8.793], [3.73, 9.768, -8.726], [1.232, 9.638, -8.703], [3.85, 2.561, -8.184], [1.294, 5.151, -8.154], [1.313, 2.472, -8.128], [1.271, 7.834, -8.084], [3.81, 7.766, -8.058], [0.015, 2.51, -7.303], [2.578, 2.516, -7.284], [0.048, 5.142, -7.222], [2.538, 5.144, -7.219], [5.087, 7.713, -7.196], [2.555, 7.718, -7.181], [5.082, 10.174, -7.144], [2.595, 10.182, -7.117], [5.113, 3.835, -6.375], [2.583, 3.842, -6.367], [5.103, 1.262, -6.345], [2.567, 1.268, -6.336], [5.116, 6.406, -6.324], [2.545, 6.405, -6.314], [5.1, 8.934, -6.241], [2.544, 8.938, -6.235], [3.846, 3.835, -5.449], [1.288, 3.835, -5.447], [1.281, 1.278, -5.426], [3.837, 1.275, -5.417], [3.836, 6.394, -5.412], [1.276, 6.394, -5.396], [1.27, 8.939, -5.359], [3.829, 8.94, -5.36], [1.28, 5.103, -4.526], [1.28, 2.562, -4.538], [3.837, 5.106, -4.53], [3.839, 2.558, -4.533], [3.832, 0.008, -4.502], [1.277, 0.01, -4.508], [3.83, 7.66, -4.497], [1.276, 7.658, -4.493], [2.555, 7.66, -3.596], [2.554, 0.008, -3.602], [2.559, 2.558, -3.619], [2.559, 5.106, -3.613], [5.11, 7.66, -3.598], [5.113, 0.006, -3.602], [5.115, 2.56, -3.617], [5.112, 5.106, -3.613], [2.555, 8.942, -2.71], [2.555, 1.278, -2.71], [2.555, 3.832, -2.71], [2.555, 6.387, -2.71], [5.11, 8.942, -2.71], [5.11, 1.278, -2.71], [5.11, 3.832, -2.71], [5.11, 6.387, -2.71], [3.832, 6.387, -1.807], [3.832, 8.942, -1.807], [3.832, 1.278, -1.807], [3.832, 3.832, -1.807], [1.278, 6.387, -1.807], [1.278, 8.942, -1.807], [1.278, 1.278, -1.807], [1.278, 3.832, -1.807], [3.832, 7.665, -0.903], [3.832, 10.22, -0.903], [3.832, 2.555, -0.903], [3.832, 5.11, -0.903], [1.278, 7.665, -0.903], [1.278, 10.22, -0.903], [1.278, 2.555, -0.903], [1.278, 5.11, -0.903], [0.0, 5.11, 0.0], [0.0, 7.665, 0.0], [0.0, 0.0, 0.0], [0.0, 2.555, 0.0], [2.555, 5.11, 0.0], [2.555, 7.665, 0.0], [2.555, 0.0, 0.0], [2.555, 2.555, 0.0], [0.0, 6.387, 0.903], [0.0, 8.942, 0.903], [0.0, 1.278, 0.903], [0.0, 3.832, 0.903], [2.555, 6.387, 0.903], [2.555, 8.942, 0.903], [2.555, 1.278, 0.903], [2.555, 3.832, 0.903], [1.278, 3.832, 1.807], [1.278, 6.387, 1.807], [1.278, 8.942, 1.807], [1.278, 1.278, 1.807], [3.832, 3.832, 1.807], [3.832, 6.387, 1.807], [3.832, 8.942, 1.807], [3.832, 1.278, 1.807], [1.278, 5.11, 2.71], [1.278, 7.665, 2.71], [1.278, 10.22, 2.71], [1.278, 2.555, 2.71], [3.832, 5.11, 2.71], [3.832, 7.665, 2.71], [3.832, 10.22, 2.71], [3.832, 2.555, 2.71], [2.556, 2.552, 3.597], [2.554, 5.109, 3.592], [2.559, 7.673, 3.599], [2.558, 0.002, 3.604], [-0.002, 2.553, 3.594], [0.001, 5.114, 3.594], [-0.0, 7.675, 3.597], [-0.001, -0.002, 3.607], [2.551, 3.827, 4.501], [5.103, 3.824, 4.492], [2.554, 6.391, 4.499], [5.109, 6.406, 4.5], [5.103, 1.284, 4.517], [0.003, 8.935, 4.53], [2.557, 1.278, 4.522], [2.562, 8.946, 4.528], [3.822, 3.822, 5.378], [1.275, 3.827, 5.372], [1.28, 6.399, 5.382], [3.83, 6.399, 5.388], [1.273, 1.288, 5.404], [1.285, 8.942, 5.422], [3.831, 1.282, 5.429], [3.841, 8.944, 5.44], [1.243, 5.113, 6.25], [3.862, 5.103, 6.256], [1.242, 0.011, 6.29], [1.274, 2.566, 6.318], [1.337, 7.655, 6.327], [3.89, 0.009, 6.338], [3.815, 2.573, 6.349], [3.803, 7.654, 6.358], [5.105, 5.045, 7.104], [0.002, 2.654, 7.184], [0.035, 0.033, 7.22], [2.521, 2.564, 7.28], [2.565, 7.605, 7.279], [2.555, 5.156, 7.456], [2.528, 0.025, 7.534], [0.043, 7.543, 7.559], [0.052, 3.884, 8.12], [0.178, 1.403, 8.815], [0.18, 9.194, 8.944], [0.052, 5.769, 8.932], [1.979, 3.798, 9.0], [2.508, 6.532, 9.062], [2.654, 1.516, 9.102], [2.664, 8.934, 9.255], [4.14, 3.375, 9.606], [4.351, 7.454, 10.088], [4.179, 0.267, 10.3], [1.046, 2.042, 10.865], [1.234, 5.599, 10.854], [1.052, 8.932, 11.048], [2.524, 0.416, 11.698], [2.59, 3.77, 11.461], [2.622, 7.294, 11.573], [0.02, 0.422, 12.373], [0.042, 3.868, 11.959], [0.057, 7.184, 12.266], [3.602, 8.914, 12.882], [3.589, 2.178, 12.771], [3.564, 5.497, 12.734], [1.706, 0.409, 13.882], [1.664, 3.862, 13.625], [1.745, 7.212, 13.758], [0.142, 8.861, 14.428], [0.143, 2.176, 14.273], [0.108, 5.559, 14.345], [2.711, 8.894, 15.053], [2.709, 2.201, 14.957], [2.672, 5.491, 14.967], [4.219, 0.45, 15.508], [4.23, 3.839, 15.57], [4.205, 7.191, 15.724], [1.053, 8.874, 16.557], [1.07, 2.19, 16.429], [1.004, 5.533, 16.55]]}, "structure_relaxed_in_r2scan": {"lattice_angstrom": [[5.11, 0.0, 0.0], [0.0, 10.22, 0.0], [0.045, -2.504, 28.573]], "species": ["Ni", "Ni", "Ni", "Ni", "Ni", "Ni", "Si", "Ni", "Si", "Si", "Si", "Si", "Ni", "Ni", "Si", "N", "N", "N", "N", "N", "B", "B", "B", "B", "B", "B", "B", "B", "N", "N", "N", "N", "N", "N", "N", "N", "B", "B", "B", "B", "B", "B", "B", "B", "N", "N", "N", "N", "N", "N", "N", "N", "B", "B", "B", "B", "B", "B", "B", "B", "N", "N", "N", "N", "N", "N", "N", "N", "B", "B", "B", "B", "B", "B", "B", "B", "N", "N", "N", "N", "N", "N", "N", "N", "B", "B", "B", "B", "B", "B", "B", "B", "N", "N", "N", "N", "N", "N", "N", "N", "B", "B", "B", "B", "B", "B", "B", "B", "N", "N", "N", "N", "N", "N", "N", "N", "B", "B", "B", "B", "B", "B", "B", "B", "N", "N", "N", "N", "N", "N", "N", "N", "B", "B", "B", "B", "B", "B", "B", "B", "N", "N", "N", "N", "N", "N", "N", "N", "B", "B", "B", "B", "B", "Si", "Si", "Si", "N", "Ni", "Ni", "Ni", "Ni", "Ni", "Ni", "Ni", "Si", "Si", "Si", "Si", "Si", "Si", "Ni", "Ni", "Ni", "Ni", "Ni", "Ni", "Si", "Si", "Si", "Si", "Si", "Si", "Ni", "Ni", "Ni", "Ni", "Ni", "Ni", "Si", "Si", "Si", "Si", "Si", "Si"], "cartesian_positions_angstrom": [[2.613, 3.03, -11.286], [2.524, 6.503, -11.288], [2.58, 9.554, -11.196], [0.046, 2.983, -10.969], [5.095, 6.31, -10.931], [0.02, 9.717, -10.732], [3.83, 7.893, -10.002], [1.518, 1.279, -9.852], [3.84, 1.429, -9.747], [3.844, 3.899, -9.464], [1.362, 3.684, -9.351], [1.368, 6.541, -9.294], [3.823, 5.877, -8.796], [3.734, 9.736, -8.718], [1.214, 9.618, -8.714], [3.855, 2.541, -8.19], [1.296, 5.137, -8.166], [1.324, 2.453, -8.131], [1.276, 7.845, -8.087], [3.811, 7.743, -8.056], [0.026, 2.506, -7.313], [2.58, 2.505, -7.286], [0.014, 5.15, -7.255], [2.563, 5.152, -7.244], [5.088, 7.711, -7.204], [2.557, 7.72, -7.188], [5.087, 10.17, -7.135], [2.572, 10.177, -7.127], [5.112, 3.839, -6.389], [2.586, 3.842, -6.375], [5.11, 1.256, -6.34], [2.567, 1.253, -6.327], [5.116, 6.402, -6.328], [2.547, 6.405, -6.316], [5.097, 8.936, -6.24], [2.542, 8.944, -6.234], [3.847, 3.833, -5.458], [1.287, 3.841, -5.469], [1.279, 1.276, -5.426], [3.841, 1.271, -5.419], [3.834, 6.387, -5.421], [1.278, 6.39, -5.41], [1.268, 8.94, -5.356], [3.825, 8.941, -5.36], [1.28, 5.104, -4.527], [1.282, 2.564, -4.54], [3.839, 5.106, -4.522], [3.84, 2.557, -4.528], [3.832, 0.007, -4.488], [1.279, 0.011, -4.494], [3.83, 7.654, -4.495], [1.274, 7.655, -4.487], [2.556, 7.658, -3.6], [2.554, 0.007, -3.6], [2.557, 2.559, -3.626], [2.557, 5.105, -3.621], [5.107, 7.658, -3.6], [5.112, 0.007, -3.603], [5.117, 2.559, -3.624], [5.115, 5.106, -3.619], [2.555, 8.942, -2.71], [2.555, 1.278, -2.71], [2.555, 3.832, -2.71], [2.555, 6.387, -2.71], [5.11, 8.942, -2.71], [5.11, 1.278, -2.71], [5.11, 3.832, -2.71], [5.11, 6.387, -2.71], [3.832, 6.387, -1.807], [3.832, 8.942, -1.807], [3.832, 1.278, -1.807], [3.832, 3.832, -1.807], [1.278, 6.387, -1.807], [1.278, 8.942, -1.807], [1.278, 1.278, -1.807], [1.278, 3.832, -1.807], [3.832, 7.665, -0.903], [3.832, 10.22, -0.903], [3.832, 2.555, -0.903], [3.832, 5.11, -0.903], [1.278, 7.665, -0.903], [1.278, 10.22, -0.903], [1.278, 2.555, -0.903], [1.278, 5.11, -0.903], [0.0, 5.11, 0.0], [0.0, 7.665, 0.0], [0.0, 0.0, 0.0], [0.0, 2.555, 0.0], [2.555, 5.11, 0.0], [2.555, 7.665, 0.0], [2.555, 0.0, 0.0], [2.555, 2.555, 0.0], [0.0, 6.387, 0.903], [0.0, 8.942, 0.903], [0.0, 1.278, 0.903], [0.0, 3.832, 0.903], [2.555, 6.387, 0.903], [2.555, 8.942, 0.903], [2.555, 1.278, 0.903], [2.555, 3.832, 0.903], [1.278, 3.832, 1.807], [1.278, 6.387, 1.807], [1.278, 8.942, 1.807], [1.278, 1.278, 1.807], [3.832, 3.832, 1.807], [3.832, 6.387, 1.807], [3.832, 8.942, 1.807], [3.832, 1.278, 1.807], [1.278, 5.11, 2.71], [1.278, 7.665, 2.71], [1.278, 10.22, 2.71], [1.278, 2.555, 2.71], [3.832, 5.11, 2.71], [3.832, 7.665, 2.71], [3.832, 10.22, 2.71], [3.832, 2.555, 2.71], [2.556, 2.549, 3.606], [2.557, 5.105, 3.599], [2.559, 7.669, 3.614], [2.558, 0.002, 3.615], [-0.004, 2.549, 3.604], [-0.002, 5.108, 3.606], [-0.001, 7.67, 3.613], [-0.003, 0.002, 3.62], [2.556, 3.828, 4.496], [5.106, 3.819, 4.5], [2.563, 6.38, 4.504], [5.11, 6.398, 4.511], [5.104, 1.286, 4.521], [0.001, 8.936, 4.531], [2.554, 1.278, 4.52], [2.562, 8.949, 4.525], [3.82, 3.817, 5.393], [1.284, 3.821, 5.383], [1.288, 6.391, 5.398], [3.834, 6.39, 5.413], [1.275, 1.28, 5.413], [1.285, 8.941, 5.429], [3.822, 1.28, 5.438], [3.837, 8.947, 5.454], [1.249, 5.097, 6.259], [3.868, 5.089, 6.279], [1.239, 0.01, 6.301], [1.276, 2.564, 6.311], [1.338, 7.651, 6.332], [3.866, 0.015, 6.357], [3.804, 2.57, 6.346], [3.8, 7.653, 6.361], [5.119, 5.036, 7.122], [-0.01, 2.608, 7.159], [0.023, 0.055, 7.231], [2.517, 2.581, 7.299], [2.565, 7.608, 7.279], [2.558, 5.123, 7.492], [2.502, 0.034, 7.574], [0.038, 7.572, 7.58], [0.044, 3.817, 8.178], [0.233, 1.533, 8.839], [0.237, 9.247, 8.953], [0.08, 5.77, 8.928], [1.966, 3.776, 9.043], [2.508, 6.58, 9.063], [2.698, 1.505, 9.177], [2.734, 9.004, 9.374], [4.097, 3.45, 9.666], [4.385, 7.455, 10.096], [4.274, 0.346, 10.322], [1.074, 2.078, 10.898], [1.217, 5.634, 10.867], [1.053, 8.983, 11.066], [2.572, 0.444, 11.695], [2.58, 3.814, 11.509], [2.631, 7.342, 11.566], [0.066, 0.452, 12.394], [0.044, 3.885, 12.016], [0.072, 7.235, 12.285], [3.62, 8.949, 12.885], [3.584, 2.203, 12.803], [3.556, 5.548, 12.74], [1.753, 0.448, 13.877], [1.674, 3.881, 13.666], [1.753, 7.26, 13.769], [0.151, 8.928, 14.423], [0.143, 2.188, 14.294], [0.112, 5.578, 14.323], [2.722, 8.927, 15.059], [2.714, 2.228, 15.014], [2.68, 5.537, 14.982], [4.23, 0.48, 15.554], [4.256, 3.874, 15.571], [4.236, 7.23, 15.707], [1.069, 8.875, 16.554], [1.047, 2.19, 16.458], [1.0, 5.572, 16.538]]}}], "notes_on_the_results": {"notes": ["the search could add or remove atoms at the chemical potentials given, as if from a reservoir, and the interface energy includes what that gained; had the two crystals been their only source, with pure elements left over, the same cells would give 3.97 J/m², or less if those elements reacted in turn"]}, "run_times": ["structure search with the learned potential PET-MAD, 2 runs (130 to 194 atoms): 1,200 to 1,864 s each on 16 vCPUs (AMD EPYC).", "r²SCAN relaxation in our DFT code (194 atoms): 362 s on 16 vCPUs (AMD EPYC).", "r²SCAN single point in our DFT code (194 atoms): 765 s on 16 vCPUs (AMD EPYC)."]}